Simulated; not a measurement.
{"formula": "FeWO4", "space_group": "P2/c", "property": "the band gap in LAK, TASK, mTASK or HLE17, semilocal stand-ins for a hybrid", "method": {"name": "a meta-GGA made for gaps, starting from the crystal as relaxed in r²SCAN+U (U = 2.5 eV on Fe and 3 eV on W)", "program": "VASP 6.6.1", "settings": {"functional": "TASK"}, "run_in": "TASK", "in_general": "Each meta-GGA is self-consistent on the ground state's structure and magnetic order, without spin–orbit coupling. Against measured gaps, our mean signed errors for s–p semiconductors and for insulators over 4.5 eV were: TASK +0.1 and −0.5 eV, mTASK +0.4 and +0.5, LAK −0.2 and −2.4, HLE17 −0.3 and −1.7, and r²SCAN −0.6 and −2.5. All were low for oxides with empty d shells, and TASK averaged −0.7 in oxides and fluorides. VASP gives the levels, and our own scripts find the band edges. Any check in GPAW calls Libxc through a wrapper of our own for LAK and HLE17, and makes some of its PAW files afresh."}, "values": {"band_gap_in_TASK_in_eV": 0.19, "excess_of_the_least_direct_gap_over_the_band_gap_in_TASK_in_eV": 0.07}, "structure": {"cell": {"a": 4.763, "b": 5.686, "c": 4.995, "beta": 90.16}, "sites": [["Fe", "2e", 0, 0.1719, 0.25], ["W", "2f", 0.5, 0.68, 0.25], ["O", "4g", 0.2456, 0.1247, 0.6069], ["O", "4g", 0.2888, 0.3911, 0.0652]], "relaxed_in": "r²SCAN+U (U = 2.5 eV on Fe and 3 eV on W)", "starting_structure": "a measured one from the Crystallography Open Database"}, "notes_on_the_results": {"notes": ["Band gap in TASK, by VASP, on the structure and in the magnetic order that r²SCAN+U gave: 0.19 eV, indirect. The least direct gap is 0.26 eV. That is in the zone of the magnetic cell, which is twice as large as the crystal's primitive cell and folds its bands. It has no U, but was started by a run in r²SCAN with one, in the ground state's filling of the d orbitals, and kept that filling.", "Band gap in r²SCAN+U itself, by our DFT code in the ground state: 1.82 eV, indirect.", "Moments within atomic spheres in TASK: Fe 3.56 μB (r²SCAN+U has 3.45)."]}, "run_times": {"this_calculation": ["VASP, TASK ground state and band-edge search, including its r²SCAN+U start (24 atoms, 36 k-points, spin-polarised): 91 min on 16 vCPUs (Intel Xeon)."]}}